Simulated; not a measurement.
{"formula": "BaMg9Ag3", "space_group": "C2/m", "property": "plasma frequency and Fermi velocity", "method": {"name": "r²SCAN", "program": "The DFT code and BoltzTraP2 26.3.1", "known_error": "In our tests on 28 metals, its plasma frequencies missed the measured ones by 13% in the median and were mostly too high, most of all in the magnets Fe and FeSn, at 1.7 and 2.6 times the measured."}, "notes": ["BoltzTraP2 interpolated the bands from 12157 irreducible k-points. The sums over the Fermi surface are at 300 K, without spin–orbit coupling. The plasma frequency is Drude's, unscreened. All electrons are taken to have one mean free path λ, which isn't calculated. Correlations that make electrons heavier are left out."], "values": {"plasma_frequency_eV": 4.3, "rms_fermi_velocity_1e5_m_per_s": 5.78, "resistivity_times_mean_free_path_1e-16_ohm_m2": 16.8, "lowest_plasma_frequency_eV": 4.04, "highest_plasma_frequency_eV": 4.72, "resistivity_times_mean_free_path_along_best_axis_1e-16_ohm_m2": 14.9, "resistivity_times_mean_free_path_along_worst_axis_1e-16_ohm_m2": 18.1}, "structure": {"cell": {"a": 5.665, "b": 14.736, "c": 7.511, "beta": 108.43}, "sites": [["Ba", "2a", 0, 0, 0], ["Mg", "2c", 0, 0, 0.5], ["Mg", "8j", 0.0935, 0.3861, 0.2217], ["Mg", "8j", 0.1527, 0.181, 0.3433], ["Ag", "2d", 0, 0.5, 0.5], ["Ag", "4e", 0.25, 0.25, 0]], "relaxed_in": "r²SCAN", "starting_structure": "a calculated one from the Alexandria database"}, "ground_state": {"method": "r²SCAN", "program": "dft", "energy_above_hull_meV_per_atom": 31, "magnetic_order": "none"}, "notes_on_the_results": {"notes": ["The plasma frequency is 4.72 eV normal to the bc plane, 4.11 along c and 4.04 along b, with a root mean square of 4.30. On their own k-mesh, these sums have 0.48 states per eV and atom at the Fermi level.", "The resistivity times λ is 14.9 × 10⁻¹⁶ Ω m² at 8° from the normal to the bc plane, 17.7 at 8° from c and 18.1 along b, with a harmonic mean of 16.8."]}, "run_times": {"this_property": ["r²SCAN single point with band energies, 23 runs (13 atoms, 192 k-points): from 14 s (bands at 223 k-points) to 53 s (bands at 1,351 k-points) on 16 vCPUs (AMD EPYC), summing to 14 min.", "BoltzTraP2, band interpolation and Boltzmann transport, 4 runs (13 atoms, 7 bands): from 5 s (93 irreducible k-points) to 16 s (1,525 irreducible k-points) on 4 vCPUs (AMD EPYC), summing to 34 s.", "BoltzTraP2, band interpolation and Boltzmann transport, 2 runs (13 atoms, 7 bands): 60 s (4,365 irreducible k-points) and 7.7 min (12,157 irreducible k-points) on 32 vCPUs (AMD EPYC).", "Together these used 8.3 vCPU-hours."]}}